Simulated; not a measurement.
{"formula": "FeAuO4", "space_group": "I4_1md", "property": "lattice thermal conductivity", "of": {"temperature_K": 300}, "method": {"name": "the phonons' Boltzmann equation with three-phonon, four-phonon and isotope scattering but none by spins, and wave-like tunnelling between branches, on forces from r²SCAN+U", "program": "The DFT code, phono3py 4.13 and FourPhonon 1.3, with our own scripts for the force constants", "known_error": "In our test of r²SCAN near 300 K on 44 crystals that are bonded in three dimensions, it lay typically 13% above single crystals' measured values and 50% above polycrystals', and one in ten was off by a factor of 2. None of those was a metal or a magnet, or held hydrogen."}, "notes": ["The conductivity is a mean over directions, for the perfect lattice as it is at 0 K, whether or not that survives to this temperature.", "The force constants were fitted to the forces in 118 randomly displaced supercells, with Born charges found by perturbation theory with PBEsol+U, on the crystal as relaxed in that, with a U of 3.5 eV on Fe.", "The forces are those of the antiferromagnetic state that was calculated, at 0 K. Heat that the spins carry is left out, and so is their scattering of phonons. That scattering would lower the lattice's part, above all where the spins are disordered. In our test at 300 K, MnF₂, MnO and MnTe, and NiO and Fe₂O₃ with a U, came out at 0.7 to 1.4 times their measured conductivities, but Cr₂O₃ at 3.4 times.", "The strongest bonds set the cubic forces' share, which says little of a loosely held atom.", "The carriers' medians are weighted by the heat that each mode carries, and that of the free path needn't be the product of the other two. These medians follow whichever modes still carry the heat, so more scattering can raise them.", "Branches are counted from the lowest at each wavevector.", "The phonons' mesh has 686 wavevectors, and a listed mode's share of the heat is that of all its equivalent wavevectors together. The modes nearest Γ also stand for the longer waves that the mesh misses, so their shares, and those of the lowest frequencies, depend on the mesh.", "Tunnelling between branches is in the conductivity, and is left out of the shares of the heat and of the medians.", "The crystal is taken as perfectly ordered, and any mixing of its elements on one kind of site, as in a solid solution, would usually lower the conductivity, and greatly if their masses differ widely.", "An element's sites are numbered in the order in which the structure lists them.", "The heat capacity and the diffusivity too are the vibrations' alone.", "Wavevectors q are in the reciprocal axes of the conventional cell.", "The values leave out spin–orbit coupling.", "The remaining notes are on the crystal's structure and ground state.", "In our tests on oxides, the gap in r²SCAN with a U missed measured ones by 0.5 eV on average, and was about as often too wide as too narrow.", "r²SCAN+U can choose the wrong magnetic order, or give one to a crystal that really has none."], "values": {"conductivity_W_per_m_K": 16, "conductivity_by_axis_W_per_m_K": {"a": 15, "b": 15, "c": 17}, "isotopically_pure_conductivity_W_per_m_K": 16, "conductivity_in_100_nm_grains_W_per_m_K": 9.3, "frequency_below_which_heat_is_carried_in_100_nm_grains_cm-1": {"50%": 97, "90%": 186}, "percent_of_heat_by_the_lowest_three_branches_in_100_nm_grains": 66, "lattice_thermal_diffusivity_mm2_per_s": 5.5, "isochoric_heat_capacity_MJ_per_m3_K": 2.86, "heat_carriers": {"median_free_path_nm": 59, "median_speed_km_per_s": 3.2, "median_lifetime_ps": 15, "percent_of_heat_capacity_that_carries_half_the_heat": 1.5}, "frequency_below_which_heat_is_carried_cm-1": {"50%": 76, "90%": 155}, "percent_of_heat_by_frequency_cm-1": {"0 to 40": 17, "40 to 60": 19, "60 to 80": 19, "80 to 100": 14, "100 to 120": 11, "120 to 140": 7, "140 to 160": 5, "160 to 180": 2, "180 to 200": 2, "over 200": 5}, "percent_of_heat_by_branch": {"1": 35, "2": 28, "3": 14, "4": 9, "5": 2, "6": 3, "7 to 36": 9}, "modes_that_carry_the_most_heat": [{"branch": 2, "at": "q = (1/7, 0, 0)", "equivalent_wavevectors": 4, "frequency_cm-1": 26, "speed_km_per_s": 3.5, "lifetime_ps": 160, "percent_of_heat": 4.3}, {"branch": 3, "at": "q = (1/7, 0, 1/7)", "equivalent_wavevectors": 8, "frequency_cm-1": 70, "speed_km_per_s": 6.3, "lifetime_ps": 23, "percent_of_heat": 3.5}, {"branch": 1, "at": "q = (1/7, 0, 1/7)", "equivalent_wavevectors": 8, "frequency_cm-1": 29, "speed_km_per_s": 3.2, "lifetime_ps": 69, "percent_of_heat": 2.9}, {"branch": 3, "at": "q = (1/7, 0, 0)", "equivalent_wavevectors": 4, "frequency_cm-1": 51, "speed_km_per_s": 6.6, "lifetime_ps": 26, "percent_of_heat": 2.5}, {"branch": 2, "at": "q = (1/7, 0, 1/7)", "equivalent_wavevectors": 8, "frequency_cm-1": 40, "speed_km_per_s": 3.7, "lifetime_ps": 44, "percent_of_heat": 2.4}, {"branch": 3, "at": "q = (0, 0, 1/7)", "equivalent_wavevectors": 2, "frequency_cm-1": 53, "speed_km_per_s": 6.9, "lifetime_ps": 39, "percent_of_heat": 2.1}, {"branch": 2, "at": "q = (0, 0, 1/7)", "equivalent_wavevectors": 2, "frequency_cm-1": 25, "speed_km_per_s": 3.4, "lifetime_ps": 150, "percent_of_heat": 2.0}, {"branch": 1, "at": "q = (0, 0, 1/7)", "equivalent_wavevectors": 2, "frequency_cm-1": 25, "speed_km_per_s": 3.4, "lifetime_ps": 150, "percent_of_heat": 2.0}], "heat_capacity_weighted_anharmonic_linewidth_percent_of_frequency": 0.98, "cubic_forces_at_classical_thermal_displacements_percent_of_harmonic": 14, "four_phonon_percent_of_heat_carrying_phonons_scattering": 12, "tunnelling_percent_of_conductivity": 2}, "structure": {"cell": {"a": 6.439, "c": 6.305}, "sites": [["Fe", "4a", 0, 0, 0], ["Au", "4a", 0, 0, 0.4829], ["O", "8b", 0, 0.1903, 0.7416], ["O", "8b", 0, 0.1949, 0.2386]], "relaxed_in": "r²SCAN+U (U = 2.5 eV on Fe)", "starting_structure": "a calculated one from the Alexandria database"}, "ground_state": {"method": "r²SCAN+U", "program": "dft", "energy_above_hull_meV_per_atom": 135, "magnetic_order": "antiferromagnetic"}, "notes_on_the_results": {"notes": ["The conductivity would be 16% higher without four-phonon scattering, and 1% lower in the relaxation-time approximation.", "Our own correction for the longest sound waves, which phono3py's mesh samples poorly, gives 12% of the conductivity.", "The grains' walls are taken to scatter every phonon. The conductivity in grains includes 0.33 W/(m K) of tunnelling, which was calculated again with the walls' scattering added to the modes' widths.", "By the fitted force constants, the lowest optical mode at Γ is 62 cm⁻¹, moving the atoms mostly perpendicular to c, with 100% of its kinetic energy on O (57% on O1 and 43% on O2); and the lowest mode of the waves that double the cell, at q = (1/2, 0, 1/2), is 87 cm⁻¹, moving the atoms mostly perpendicular to c, with 62% of its kinetic energy on Au, 23% on O (13% on O2 and 11% on O1) and 14% on Fe. A mode can be low because its atoms are heavy, so these shares needn't show which atom is held most loosely.", "A separate calculation of its harmonic spectrum, by frozen waves, found no imaginary mode at its own wavevectors.", "The remaining notes are on the crystal's structure and ground state.", "The crystal's relaxation began in space group Fdd2 with 12 atoms in the primitive cell, and ended within 0.03 Å of the higher symmetry of space group I4_1md."]}, "run_times": {"this_property": ["Drawing of randomly displaced supercells: 2 s on 4 vCPUs (AMD EPYC).", "r²SCAN+U single point, 122 runs (spin-polarised): from 8 s (36 atoms, 12 k-points) to 1.7 min (60 atoms, 36 k-points) on 16 vCPUs, summing to 45 min.", "PBEsol+U single point, 5 runs (12 atoms, spin-polarised): from 5 s (36 k-points, light settings) to 22 s (288 k-points) on 4 vCPUs (AMD EPYC), summing to 50 s.", "PBEsol+U search for the lowest filling of the orbitals, 2 runs (12 atoms, 3×3×3 k-mesh, spin-polarised, light settings): 6 to 7 s each on 4 vCPUs (AMD EPYC).", "PBEsol+U relaxation, 2 runs (12 atoms, spin-polarised): 17 s (288 k-points, 2 steps) and 25 s (192 k-points, 7 steps) on 16 vCPUs (Intel Xeon).", "PBEsol+U single point with band energies, 3 runs (12 atoms, 288 k-points, spin-polarised): from 10 s (bands at 69 k-points) to 19 s (bands at 38 k-points) on 16 vCPUs, summing to 47 s.", "PBEsol+U DFPT permittivity and Born charges with their ground state (12 atoms, 288 k-points, 1,215-point k-mesh for the density and further k-points of its own for the field's response, spin-polarised): 2.8 min on 32 vCPUs (AMD EPYC).", "phono3py and FourPhonon, phonon Boltzmann transport with three-phonon scattering and randomly sampled four-phonon processes, after a fit of force constants to given forces (12 atoms, 686 three-phonon q-points): 2.6 min on 16 vCPUs (Intel Xeon).", "Together these used 15 vCPU-hours."]}}